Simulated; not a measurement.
{"material": "amorphous Zn₇₄In₂₆ oxide", "family": "amorphous oxide semiconductors", "design": {"base": "Zn", "second": "In", "second_percent": 26, "third": null, "third_percent": 0, "fourth": null, "fourth_percent": 0}, "nominal_atomic_percent": {"In": 12.21, "O": 53.05, "Zn": 34.74}, "method": "One cell of this glass, which learned potentials quenched from the melt and DFT then relaxed. One cell's values scatter about the glass's. Springs kept the hot anions from pairing. So fast a quench leaves more disorder than a real glass has, and the composition may really crystallise or unmix. VASP then calculated the cells in r²SCAN+rVV10 at one k-point, without spin. A cell counts as relaxed if no force is over 0.15 eV/Å. A learned potential proposes how the ions follow a strain or a field, and directions in which it slides are pinned. That can leave one cell's modulus a fifth too high. The moduli are Voigt's averages, an upper bound. Neighbours are counted within 1.32 times the cation's usual distance to its three nearest anions, and their means are over the cations. The mean bond length averages each kind of bond's median. The formation energy is from the elements' crystals and molecules, whose runs had their own cutoff and k-meshes, with no correction. The electrons' responses are plain r²SCAN's. ε∞ is from our DFT code, by perturbation theory on a 3×3×3 mesh, with the cells as VASP had relaxed them. The ions' part of κ is VASP's, with Born charges from a finite field at one k-point. The spectrum is VASP's, of independent electrons on a 3×3×3 mesh, with the empty bands raised by HSE06's shift. Tauc's line is fitted where α is 30,000 to 200,000 per cm, and no gap is given where it ends well below the cells' lowest transitions. The index is at 633 nm, from our DFT code's ε∞, with that spectrum's dispersion.", "check_against_measurements": {"summary": "Against measurements on dense films and bulk glasses of oxides and oxynitrides, this method's mean error, and its root-mean-square error in a change, were: density 1% low and 5% (45 cases); Young's modulus 18% low and 21% (29 cases); index 1% high and 3% (34 cases); dielectric constant κ 3% low and 37% (76 cases); Tauc gap 13% low and 23% (31 cases, and 1 with no value). Over amorphous materials of all sorts, they were 1% high and 2% for 50 bond lengths, and 1% high and 13% for 53 coordination numbers. No formation energy or thermal conductivity was compared. Those cases had ε∞ from VASP's finite field at one k-point, so the index and κ with our DFT code's ε∞ haven't been compared with measurements.", "properties": {"density": {"bar": "met", "least_change_taken_as_resolved": "12%"}, "Young's modulus": {"bar": "missed, with an error in a change of 21% (23% among films), against a bar of 11% and 64% for predicting no change", "least_change_taken_as_resolved": "26%"}, "refractive index": {"bar": "missed, with an error in a change of 4.1% among films, against a bar of 3.5% and 19% for predicting no change", "least_change_taken_as_resolved": "7%"}, "dielectric constant κ": {"bar": "missed, with an error in a change of 37% (45% among films), against a bar of 15% and 90% for predicting no change", "least_change_taken_as_resolved": "57%"}, "mean bond length": {"bar": "missed, with an error in a change of 2.7% among films, against a bar of 2% and 22% for predicting no change", "least_change_taken_as_resolved": "4%"}, "mean coordination number": {"bar": "missed, with an error in a change of 13% (15% among films), against a bar of 10% and 69% for predicting no change", "least_change_taken_as_resolved": "17%"}}}, "atoms_in_the_cell": {"In": 12, "O": 53, "Zn": 35}, "density_g_per_cm3": 6.003, "youngs_modulus_gpa": 92.184, "mean_coordination": 4.617, "mean_bond_length_angstrom": 2.049, "formation_energy_ev_per_atom": -1.573, "static_dielectric_constant": 13.939, "refractive_index": 2.197, "bulk_modulus_gpa": 88.215, "shear_modulus_gpa": 34.765, "electronic_dielectric_constant": 4.457, "hse06_gap_between_levels_at_gamma_ev": 2.067, "failures": [], "structure_from_the_learned_potential": {"cubic_cell_side_angstrom": 10.837, "positions_angstrom": {"In": [[4.645, 6.242, 4.302], [2.824, 5.752, 6.868], [8.412, 6.774, 9.241], [6.961, 2.674, 10.519], [10.583, 3.485, 10.326], [3.702, 10.452, 3.606], [9.431, 0.947, 6.114], [4.349, 8.538, 0.841], [5.666, 4.832, 7.894], [0.734, 3.335, 6.554], [2.282, 2.581, 3.981], [8.425, 8.759, 1.061]], "O": [[8.333, 8.287, 3.1], [6.325, 3.557, 6.165], [7.762, 10.756, 1.065], [9.832, 0.427, 8.216], [3.69, 4.69, 8.681], [1.427, 6.407, 2.39], [9.004, 2.119, 0.04], [0.702, 3.898, 4.335], [4.433, 1.77, 7.914], [6.587, 6.974, 4.477], [6.867, 2.191, 2.772], [10.256, 7.543, 8.275], [2.763, 1.32, 10.086], [9.499, 4.871, 9.168], [0.961, 2.777, 8.705], [1.231, 5.328, 10.452], [3.166, 3.38, 2.11], [4.302, 10.545, 1.586], [7.043, 3.498, 8.642], [0.72, 5.431, 6.998], [6.233, 8.915, 7.117], [9.11, 6.735, 0.55], [8.309, 8.962, 9.688], [5.154, 4.31, 3.784], [2.097, 0.958, 2.642], [10.254, 4.216, 1.447], [1.884, 9.566, 4.23], [2.17, 10.43, 7.591], [10.136, 9.893, 5.551], [2.886, 3.729, 6.028], [3.904, 1.366, 4.854], [2.933, 7.363, 8.309], [1.216, 1.422, 5.742], [4.928, 6.304, 6.564], [2.624, 6.482, 4.888], [0.636, 9.942, 9.884], [2.437, 8.269, 0.08], [7.381, 0.845, 6.171], [5.209, 1.993, 0.527], [4.166, 7.986, 3.04], [10.215, 6.948, 4.657], [6.366, 7.932, 1.147], [8.185, 6.103, 7.09], [8.438, 4.615, 3.497], [6.749, 0.791, 9.221], [10.549, 9.453, 2.09], [6.713, 4.478, 0.833], [4.726, 9.424, 9.593], [9.854, 1.457, 3.475], [6.245, 6.542, 9.169], [9.514, 3.023, 6.345], [5.805, 10.149, 3.885], [4.087, 6.169, 0.662]], "Zn": [[9.957, 8.843, 3.967], [6.059, 0.52, 1.964], [6.409, 10.2, 5.659], [1.053, 0.777, 8.946], [0.956, 9.16, 0.758], [0.077, 6.119, 1.055], [6.326, 8.436, 3.14], [2.411, 9.147, 9.084], [2.237, 7.859, 3.445], [6.806, 7.218, 6.36], [6.631, 9.666, 8.949], [4.83, 7.878, 8.193], [4.615, 0.643, 9.648], [0.388, 5.944, 8.85], [7.038, 3.49, 4.291], [1.168, 10.17, 5.963], [3.178, 1.547, 1.099], [8.425, 4.963, 1.511], [10.015, 6.748, 6.52], [6.406, 1.875, 7.461], [8.577, 4.137, 7.539], [4.635, 3.144, 5.395], [9.995, 3.397, 3.323], [8.642, 0.495, 9.801], [5.974, 6.172, 0.278], [5.297, 3.415, 2.03], [2.965, 6.225, 9.937], [2.757, 5.166, 1.644], [0.418, 0.184, 3.055], [8.579, 1.35, 2.074], [3.052, 2.913, 8.983], [10.091, 9.39, 8.615], [0.875, 5.773, 4.226], [3.114, 1.076, 6.675], [8.407, 6.479, 3.916]]}}, "structure_relaxed_by_dft": {"cubic_cell_side_angstrom": 10.768, "positions_angstrom": {"In": [[4.599, 6.198, 4.264], [2.809, 5.71, 6.817], [8.382, 6.739, 9.18], [6.954, 2.615, 10.487], [10.548, 3.456, 10.28], [3.665, 10.364, 3.572], [9.385, 0.966, 5.95], [4.317, 8.483, 0.822], [5.667, 4.822, 7.865], [0.726, 3.298, 6.51], [2.314, 2.586, 3.942], [8.385, 8.722, 1.049]], "O": [[8.268, 8.227, 3.072], [6.314, 3.574, 6.152], [7.689, 10.691, 1.065], [9.788, 0.46, 8.069], [3.69, 4.657, 8.627], [1.39, 6.391, 2.366], [9.007, 2.068, 0.058], [0.712, 3.843, 4.303], [4.423, 1.743, 7.844], [6.527, 6.92, 4.435], [6.843, 2.182, 2.733], [10.235, 7.502, 8.218], [2.718, 1.288, 9.997], [9.472, 4.848, 9.126], [0.958, 2.782, 8.637], [1.269, 5.274, 10.428], [3.125, 3.369, 2.067], [4.253, 10.485, 1.553], [7.029, 3.483, 8.628], [0.722, 5.383, 6.958], [6.19, 8.888, 7.064], [9.039, 6.694, 0.547], [8.287, 8.921, 9.611], [5.092, 4.256, 3.777], [2.068, 0.957, 2.626], [10.21, 4.166, 1.466], [1.825, 9.523, 4.208], [2.158, 10.325, 7.549], [10.025, 9.773, 5.556], [2.866, 3.687, 5.987], [3.89, 1.336, 4.82], [2.88, 7.317, 8.252], [1.174, 1.373, 5.695], [4.893, 6.285, 6.531], [2.592, 6.44, 4.847], [0.543, 9.926, 9.844], [2.393, 8.246, 0.093], [7.338, 0.893, 6.069], [5.144, 1.996, 0.478], [4.112, 7.983, 3.035], [10.159, 6.896, 4.614], [6.33, 7.897, 1.13], [8.14, 6.073, 7.054], [8.381, 4.574, 3.487], [6.748, 0.785, 9.161], [10.435, 9.435, 2.088], [6.671, 4.431, 0.835], [4.706, 9.358, 9.54], [9.754, 1.4, 3.569], [6.219, 6.526, 9.117], [9.444, 3.038, 6.243], [5.768, 10.112, 3.835], [4.075, 6.158, 0.679]], "Zn": [[9.877, 8.774, 3.947], [6.007, 0.511, 1.979], [6.361, 10.165, 5.613], [1.016, 0.789, 8.875], [0.933, 9.165, 0.778], [0.05, 6.096, 1.049], [6.279, 8.389, 3.114], [2.337, 9.088, 9.051], [2.172, 7.821, 3.415], [6.768, 7.189, 6.312], [6.603, 9.606, 8.902], [4.78, 7.852, 8.12], [4.602, 0.642, 9.6], [0.434, 5.913, 8.814], [6.989, 3.451, 4.277], [1.115, 10.052, 5.971], [3.122, 1.527, 1.072], [8.378, 4.908, 1.511], [9.976, 6.695, 6.473], [6.413, 1.869, 7.43], [8.545, 4.097, 7.502], [4.632, 3.08, 5.427], [9.918, 3.352, 3.338], [8.668, 0.48, 9.698], [5.966, 6.129, 0.29], [5.238, 3.405, 2.003], [2.994, 6.179, 9.862], [2.682, 5.14, 1.575], [0.437, 0.156, 3.158], [8.557, 1.294, 2.086], [3.049, 2.885, 8.92], [10.026, 9.351, 8.471], [0.855, 5.708, 4.182], [3.089, 1.033, 6.63], [8.349, 6.43, 3.888]]}}, "run_times": ["r²SCAN response to a field in our DFT code, 4 runs (98 to 100 atoms): 28 to 38 s each on one H100."]}